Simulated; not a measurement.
{"formula": "MnPd3In2", "space_group": "P4/mmm", "property": "plasma frequency and Fermi velocity", "method": {"name": "r²SCAN", "program": "The DFT code and BoltzTraP2 26.3.1", "known_error": "In our tests on 28 metals, its plasma frequencies missed the measured ones by 13% in the median and were mostly too high, most of all in the magnets Fe and FeSn, at 1.7 and 2.6 times the measured."}, "notes": ["BoltzTraP2 interpolated the bands from 4640 irreducible k-points. The sums over the Fermi surface are at 300 K, without spin–orbit coupling. The plasma frequency is Drude's, unscreened. All electrons are taken to have one mean free path λ, which isn't calculated. Correlations that make electrons heavier are left out.", "These are the figures of the magnetic order that is given, and can change much with that order.", "The remaining notes are on the crystal's structure and ground state.", "r²SCAN can give a metal moments that are too large, or that the real one lacks, and can choose the wrong order."], "structure": {"cell": {"a": 3.236, "c": 9.528}, "sites": [["Mn", "1a", 0, 0, 0], ["Pd", "1d", 0.5, 0.5, 0.5], ["Pd", "2h", 0.5, 0.5, 0.1557], ["In", "2g", 0, 0, 0.3256]], "relaxed_in": "r²SCAN", "starting_structure": "a calculated one from the Alexandria database"}, "values": {"plasma_frequency_eV": 5.86, "rms_fermi_velocity_1e5_m_per_s": 7.6, "resistivity_times_mean_free_path_1e-16_ohm_m2": 11.2, "lowest_plasma_frequency_eV": 5.0, "highest_plasma_frequency_eV": 6.25, "resistivity_times_mean_free_path_along_best_axis_1e-16_ohm_m2": 9.9, "resistivity_times_mean_free_path_along_worst_axis_1e-16_ohm_m2": 15.4}, "ground_state": {"method": "r²SCAN", "program": "dft", "energy_above_hull_meV_per_atom": 27, "magnetic_order": "antiferromagnetic"}, "notes_on_the_results": {"notes": ["The plasma frequency is 6.25 eV in the ab plane and 5.00 along c, with a root mean square of 5.86. On their own k-mesh, these sums have 0.38 states per eV and atom at the Fermi level.", "The resistivity times λ is 9.90 × 10⁻¹⁶ Ω m² in the ab plane and 15.4 along c, with a harmonic mean of 11.2."]}, "run_times": {"this_property": ["r²SCAN single point with band energies, 24 runs (12 atoms, 484 k-points, spin-polarised): from 21 s (bands at 56 k-points) to 66 s (bands at 464 k-points) on 16 vCPUs, summing to 16 min.", "BoltzTraP2, band interpolation and Boltzmann transport, 5 runs (12 atoms, 16 bands): from 14 s (56 irreducible k-points) to 38 s (1,740 irreducible k-points) on 4 vCPUs (Intel Xeon), summing to 1.8 min.", "BoltzTraP2, band interpolation and Boltzmann transport (12 atoms, 16 bands, 4,640 irreducible k-points): 2.2 min on 32 vCPUs (Intel Xeon).", "Together these used 5.4 vCPU-hours."]}}